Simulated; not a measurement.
{"series": "Core levels after adsorption of C2H2 on the close-packed faces of bare metals", "what_changes": "the metal", "about": "These values are gathered from the members' own records, and the series may have further members that aren't given here. A pair of members is compared in the methods that have both. The methods disagree on it if two put it in opposite orders, each by more than any stated margin, and it's otherwise too close to tell if one is within that margin. Signs are counted likewise. A percentage is null where the mean size is within the margin. Agreement between methods doesn't show that they're right.", "quantities": [{"quantity": "C 1s binding energy from the Fermi level, in eV", "methods_and_checks": ["Plane-wave PAW DFT in VASP 6.6.1, as the difference of total energies with and without a core hole, corrected on a surface for the hole's periodic images. Each functional takes the same structure, which r²SCAN+rVV10 in our DFT code relaxed, mostly from a learned potential's proposal. Each element's binding energies are tied to one measured line, so the functionals' agreement on their size shows little, and it's their changes between members that test them. The runs have a frozen core, and on our test molecules r²SCAN's 2p shifts of Al, Si, P and S were on average 6 to 7% larger than all-electron PySCF's, by up to 0.6 eV, and some metals' were off by as large a share or more. A small shift whose initial- and final-state parts nearly cancel can be off by a larger one. A member with unlike atoms of an element gives the sort that its note names. Unless the quantity names an element, that atom can be of another element from one member to the next, as the one that binds comes first. Outside metals each face has its own zero, its vacuum level, so a change of binding energy between faces includes that of their potentials, and spectra wouldn't show it as it stands. Members can differ in their site and coverage, and their own records have the known errors."], "members": [{"member": "bare Cu(111)", "note": "1s of C in C2H2, bonded to H and C, and to 3 Cu of the surface", "r²SCAN": 283.55, "RPBE": 283.64, "PBEsol": 283.8}, {"member": "bare Mo(110)", "note": "1s of C in C2H2, bonded to H and C, and to 3 Mo of the surface", "r²SCAN": 283.54, "RPBE": 283.62, "PBEsol": 283.77}, {"member": "bare Ru(0001)", "note": "1s of C in C2H2, bonded to H and C, and to 3 Ru of the surface", "r²SCAN": 283.86, "RPBE": 283.92, "PBEsol": 284.07}, {"member": "bare Rh(111)", "note": "1s of C in C2H2, bonded to H and C, and to 2 Rh of the surface", "r²SCAN": 283.46, "RPBE": 283.53, "PBEsol": 283.66}, {"member": "bare Ir(111)", "note": "1s of C in C2H2, bonded to H and C, and to 2 Ir of the surface", "r²SCAN": 283.68, "RPBE": 283.74, "PBEsol": 283.87}], "agreement": {"margin": 0.1, "all methods": {"on_each_member's_sign": {"agree": 5, "disagree": 0}, "on_each_pair's_order": {"agree": 5, "disagree": 0, "too_close_to_tell": 5}}, "RPBE against r²SCAN": {"on_each_member's_sign": {"agree": 5, "disagree": 0}, "on_each_pair's_order": {"agree": 6, "disagree": 0, "too_close_to_tell": 4}, "mean_difference": 0.072, "mean_absolute_difference_as_percent_of_the_mean_size": 0.0, "mean_absolute_difference_in_changes_between_members_as_percent_of_their_mean_size": 8.5}, "PBEsol against r²SCAN": {"on_each_member's_sign": {"agree": 5, "disagree": 0}, "on_each_pair's_order": {"agree": 5, "disagree": 0, "too_close_to_tell": 5}, "mean_difference": 0.216, "mean_absolute_difference_as_percent_of_the_mean_size": 0.1, "mean_absolute_difference_in_changes_between_members_as_percent_of_their_mean_size": 16.0}}}, {"quantity": "shift from free C2H2's C bonded to H and C, in eV", "methods_and_checks": ["Plane-wave PAW DFT in VASP 6.6.1, as the difference of total energies with and without a core hole, corrected on a surface for the hole's periodic images. Each functional takes the same structure, which r²SCAN+rVV10 in our DFT code relaxed, mostly from a learned potential's proposal. Each element's binding energies are tied to one measured line, so the functionals' agreement on their size shows little, and it's their changes between members that test them. The runs have a frozen core, and on our test molecules r²SCAN's 2p shifts of Al, Si, P and S were on average 6 to 7% larger than all-electron PySCF's, by up to 0.6 eV, and some metals' were off by as large a share or more. A small shift whose initial- and final-state parts nearly cancel can be off by a larger one. A member with unlike atoms of an element gives the sort that its note names. Unless the quantity names an element, that atom can be of another element from one member to the next, as the one that binds comes first. Outside metals each face has its own zero, its vacuum level, so a change of binding energy between faces includes that of their potentials, and spectra wouldn't show it as it stands. Members can differ in their site and coverage, and their own records have the known errors."], "members": [{"member": "bare Cu(111)", "note": "1s of C in C2H2, bonded to H and C, and to 3 Cu of the surface; counted from free C2H2's C bonded to H and C", "r²SCAN": -2.95, "RPBE": -3.05, "PBEsol": -2.74}, {"member": "bare Mo(110)", "note": "1s of C in C2H2, bonded to H and C, and to 3 Mo of the surface; counted from free C2H2's C bonded to H and C", "r²SCAN": -3.19, "RPBE": -3.23, "PBEsol": -2.96}, {"member": "bare Ru(0001)", "note": "1s of C in C2H2, bonded to H and C, and to 3 Ru of the surface; counted from free C2H2's C bonded to H and C", "r²SCAN": -2.45, "RPBE": -2.51, "PBEsol": -2.22}, {"member": "bare Rh(111)", "note": "1s of C in C2H2, bonded to H and C, and to 2 Rh of the surface; counted from free C2H2's C bonded to H and C", "r²SCAN": -2.76, "RPBE": -2.8, "PBEsol": -2.52}, {"member": "bare Ir(111)", "note": "1s of C in C2H2, bonded to H and C, and to 2 Ir of the surface; counted from free C2H2's C bonded to H and C", "r²SCAN": -2.12, "RPBE": -2.2, "PBEsol": -1.95}], "agreement": {"margin": 0.1, "all methods": {"on_each_member's_sign": {"agree": 5, "disagree": 0}, "on_each_pair's_order": {"agree": 10, "disagree": 0}}, "RPBE against r²SCAN": {"on_each_member's_sign": {"agree": 5, "disagree": 0}, "on_each_pair's_order": {"agree": 10, "disagree": 0}, "mean_difference": -0.064, "mean_absolute_difference_as_percent_of_the_mean_size": 2.4, "mean_absolute_difference_in_changes_between_members_as_percent_of_their_mean_size": 6.1}, "PBEsol against r²SCAN": {"on_each_member's_sign": {"agree": 5, "disagree": 0}, "on_each_pair's_order": {"agree": 10, "disagree": 0}, "mean_difference": 0.216, "mean_absolute_difference_as_percent_of_the_mean_size": 8.0, "mean_absolute_difference_in_changes_between_members_as_percent_of_their_mean_size": 6.1}}}, {"quantity": "shift from the substrate's own line, of a surface atom that the species has changed, in eV", "methods_and_checks": ["Plane-wave PAW DFT in VASP 6.6.1, as the difference of total energies with and without a core hole, corrected on a surface for the hole's periodic images. Each functional takes the same structure, which r²SCAN+rVV10 in our DFT code relaxed, mostly from a learned potential's proposal. Each element's binding energies are tied to one measured line, so the functionals' agreement on their size shows little, and it's their changes between members that test them. The runs have a frozen core, and on our test molecules r²SCAN's 2p shifts of Al, Si, P and S were on average 6 to 7% larger than all-electron PySCF's, by up to 0.6 eV, and some metals' were off by as large a share or more. A small shift whose initial- and final-state parts nearly cancel can be off by a larger one. A member with unlike atoms of an element gives the sort that its note names. Unless the quantity names an element, that atom can be of another element from one member to the next, as the one that binds comes first. Outside metals each face has its own zero, its vacuum level, so a change of binding energy between faces includes that of their potentials, and spectra wouldn't show it as it stands. Members can differ in their site and coverage, and their own records have the known errors."], "members": [{"member": "bare Cu(111)", "note": "2p3/2 of surface Cu bonded to 9 Cu, and to C of the species", "r²SCAN": -0.06, "RPBE": -0.04, "PBEsol": -0.03}, {"member": "bare Mo(110)", "note": "3d5/2 of surface Mo bonded to 10 Mo, and to C of the species", "r²SCAN": -0.1, "RPBE": -0.12, "PBEsol": -0.13}, {"member": "bare Ru(0001)", "note": "3d5/2 of surface Ru bonded to 9 Ru, and to 2 C of the species", "r²SCAN": -0.14, "RPBE": -0.13, "PBEsol": -0.13}, {"member": "bare Rh(111)", "note": "3d5/2 of surface Rh bonded to 9 Rh, and to C of the species", "r²SCAN": -0.09, "RPBE": -0.11, "PBEsol": -0.13}, {"member": "bare Ir(111)", "note": "4f7/2 of surface Ir bonded to 9 Ir, and to C of the species", "r²SCAN": -0.21, "RPBE": -0.21, "PBEsol": -0.22}], "agreement": {"margin": 0.1, "all methods": {"on_each_member's_sign": {"agree": 2, "disagree": 0, "too_close_to_tell": 3}, "on_each_pair's_order": {"agree": 1, "disagree": 0, "too_close_to_tell": 9}}, "RPBE against r²SCAN": {"on_each_member's_sign": {"agree": 2, "disagree": 0, "too_close_to_tell": 3}, "on_each_pair's_order": {"agree": 1, "disagree": 0, "too_close_to_tell": 9}, "mean_difference": -0.002, "mean_absolute_difference_as_percent_of_the_mean_size": 11.7, "mean_absolute_difference_in_changes_between_members_as_percent_of_their_mean_size": null}, "PBEsol against r²SCAN": {"on_each_member's_sign": {"agree": 2, "disagree": 0, "too_close_to_tell": 3}, "on_each_pair's_order": {"agree": 1, "disagree": 0, "too_close_to_tell": 9}, "mean_difference": -0.008, "mean_absolute_difference_as_percent_of_the_mean_size": 20.0, "mean_absolute_difference_in_changes_between_members_as_percent_of_their_mean_size": null}}}]}